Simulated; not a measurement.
{"formula": "ZrTi3", "space_group": "Pmm2", "property": "electric field gradients and quadrupole couplings", "method": {"name": "r²SCAN", "program": "dft", "known_error": "In our tests on 74 crystals, 83 quadrupole couplings of various elements lay typically 10% from the measured ones, and within 25% four times in five, though small ones can be far off."}, "notes": ["The gradients are for atoms at rest. Vzz is the tensor's principal value of largest size. A coupling is the size of eQVzz/h, for the isotope's tabulated quadrupole moment Q (Stone, IAEA, INDC(NDS)-0833, 2021). A site's number counts its element's sites in the structure's order."], "caution": "Some of these results are doubtful; see the notes after them.", "values": {"sites": {"Zr": {"Vzz_1e21_V_per_m2": 4.61, "asymmetry": 0.82, "isotope": "91Zr", "quadrupole_coupling_size_MHz": 19.6, "highest_NQR_line_MHz": 5.34}, "Ti1": {"Vzz_1e21_V_per_m2": 1.81, "asymmetry": 0.26, "Vzz_axis": "along b", "isotope": "49Ti", "quadrupole_coupling_size_MHz": 10.8, "highest_NQR_line_MHz": 2.3}, "Ti2": {"Vzz_1e21_V_per_m2": 1.22, "asymmetry": 0.47, "Vzz_axis": "along b", "isotope": "49Ti", "quadrupole_coupling_size_MHz": 7.27, "highest_NQR_line_MHz": 1.52}, "Ti3": {"Vzz_1e21_V_per_m2": 2.49, "asymmetry": 0.05, "Vzz_axis": "along b", "isotope": "49Ti", "quadrupole_coupling_size_MHz": 14.8, "highest_NQR_line_MHz": 3.18}}}, "structure": {"cell": {"a": 3.035, "b": 4.765, "c": 5.225}, "sites": [["Zr", "1a", 0, 0, 0], ["Ti", "1b", 0, 0.5, 0.3484], ["Ti", "1c", 0.5, 0, 0.5038], ["Ti", "1d", 0.5, 0.5, 0.8282]], "relaxed_in": "r²SCAN", "starting_structure": "a calculated one from the Alexandria database"}, "ground_state": {"method": "r²SCAN", "program": "dft", "energy_above_hull_meV_per_atom": 71, "magnetic_order": "none"}, "notes_on_the_results": {"notes": ["At Zr, a coarser mesh of k-points may change the gradient by up to a quarter, or by 0.04 × 10²¹ V/m² where it is small.", "Where the asymmetry is near 1, Vzz's sign and axis say little.", "The remaining notes are on the crystal's structure and ground state.", "Another structure of this formula, one from the Materials Project in space group P6_3/mmc, lies 26 meV per atom below the crystal."]}, "run_times": {"this_property": ["r²SCAN single point with electric field gradients, 2 runs (4 atoms): 24 s (5,016 k-points) and 38 s (13,260 k-points) on 16 vCPUs (Intel Xeon)."]}}